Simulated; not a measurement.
{"formula": "OsS2", "space_group": "Pa-3", "property": "the band gap as a Kohn–Sham gap plus an explicit derivative discontinuity", "method": {"name": "the GLLB-SC potential, starting from the crystal as relaxed in r²SCAN", "program": "GPAW 26.7.0", "run_in": "GLLB-SC", "in_general": "Kuisma and colleagues' potential (2010) models exact exchange, and jumps when an electron is added. It runs self-consistently on the ground state's structure, in any antiferromagnetic order, without spin–orbit coupling. Against measured gaps (Tran and Blaha's list, 2017), at measured cells, ours err by 0.35 eV without bias for 29 common s–p semiconductors. They average 0.8 eV too high for 19 wide-gap insulators, and 0.9 too low for four copper(I) compounds. GPAW gives the levels and the discontinuity, and our own scripts find the band edges. Any check in JDFTx uses pseudopotentials from an atomic solver of our own, since it can't read GPAW's files."}, "values": {"band_gap_in_GLLB-SC_in_eV": 0.66, "excess_of_the_least_direct_gap_over_the_band_gap_in_GLLB-SC_in_eV": 0.39}, "structure": {"cell": {"a": 5.638}, "sites": [["Os", "4a", 0, 0, 0], ["S", "8c", 0.385, 0.385, 0.385]], "relaxed_in": "r²SCAN", "starting_structure": "a measured one from the Crystallography Open Database"}, "notes_on_the_results": {"notes": ["Band gap in GLLB-SC, by GPAW, on the structure that r²SCAN gave: 0.66 eV, indirect, from a point near k = (0.43, 0, 0) to Γ. The least direct gap is 1.05 eV, at Γ. Here k is in the reciprocal axes of the conventional cell.", "The Kohn–Sham levels lie 0.45 eV apart, and the derivative discontinuity raises the empty ones by 0.21 eV.", "Band gap in r²SCAN itself, by our DFT code in the ground state: 0.15 eV, indirect, from a point near k = (0.45, 0, 0) to Γ."]}, "run_times": {"this_calculation": ["GPAW, GLLB-SC ground state and band-edge search (12 atoms, 5×5×5 k-mesh): 2.4 min on 16 vCPUs (AMD EPYC)."]}}